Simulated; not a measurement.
{"subject": "A step of wet etching: the Si–Si bond of SiH₂(OH)–SiH₂F, attacked in water by peracetic acid, as an oxidant, with 3 further water molecules", "context": "The cluster is a free molecule that stands for one site of silicon, with no lattice to hold it. The etchant is met in mixtures of HF, H₂O₂ and acetic acid. Clusters and etchants are crossed systematically, so this needn't be a workable etch, and one step's rate isn't a film's etch rate.", "cluster_smiles": "O[SiH2:1][SiH2:2]F", "etchant_smiles": "[OH:3][O:4]C(C)=O", "numbered_atoms": "1 is the centre, 2 leaves it, and 3 or an atom like it attacks, and parts from 4. Protons on N, O, S and halogens are free to move, so the names are of the starting forms.", "total_charge": 0, "method": {"search": "A learned potential (OrbMol-v2), with a correction for the solvent that we fitted to DFT, searched at random for the complexes, intermediates and saddles, with protons passing directly or by way of the other molecules. It kept only paths on which the named etchant breaks the named bond, though a water may bind the centre too, and which leave the cluster's other bonds whole. So an attack by another of the molecules, on another bond or on a capping group may be faster. Most of that search ran on a quicker network that we taught to copy the potential, which then refined the lowest. All structures are closed shells, so no path by way of radicals, or of the solid's own electrons and holes, was searched.", "structures_and_vibrations": "B3LYP-D4 in PySCF, in a C-PCM continuum of water with SMD's radii (but at least 2 Å for metals), then converged the lowest candidates, followed each saddle downhill to both its ends by relaxations in short steps, and gave the vibrations, by differences of its forces. Its basis is def2-SVP on H to F, and def2-TZVP on heavier atoms without the main groups' f functions, with diffuse functions on N, chalcogens and halogens. Every structure, vibration and energy here is from DFT or beyond. ", "energies": "Final energies are single points by PySCF, in the def2-TZVPD basis with density fitting, in SMD's continuum of water at 25 °C, with SMD18's radii for Br and I and at least 2 Å for each metal. Elements past Kr have def2's scalar-relativistic core potentials, and there is no other relativity, no spin–orbit coupling and no counterpoise correction. The second continuum is C-PCM, with 1.2 times the van der Waals radii (1.32 Å for H, and at least 2.4 Å for metals) and no surface tensions. The values in a vacuum are on the same structures. There most ions with two or more negative charges don't bind their last electrons, which only the basis holds in. CCSD(T) is a composite estimate of its basis limit in a vacuum, with ωB97M-V's solvation energy added: Hartree–Fock in quadruple zeta, MP2's correlation extrapolated from triple and quadruple zeta (both by PySCF), and Psi4's DLPNO-CCSD(T) less its local MP2 in triple zeta, with its normal cut-offs, but for a tight one on pairs and looser ones on triples. The bases are jun-cc-pV(n+d)Z for H, B to F and Al to Cl, cc-pwCVnZ for the d block, and aug-cc-pwCVnZ less its highest diffuse shell for the heavier p block, with core potentials from Cu on. The d block's outer cores and the heavier p block's d shells are correlated, and other cores are frozen. On 14 small reactions of ours, the local approximation was 0.014 eV (0.6% of their mean size) from canonical CCSD(T) on average, and at most 0.04 eV (3%), and bound every complex a little too weakly.", "charges_and_bond_orders": "Charges, Wiberg's bond orders (both in intrinsic atomic orbitals) and frontier levels are ωB97M-V's in SMD. Atoms are numbered by their lines in that point's own structure, and angles are in degrees.", "free_energies": "A free energy adds to each method's energy the zero-point and thermal terms of a rigid rotor and harmonic oscillator, with Grimme's free-rotor entropy for soft modes, at 1 mol/L. Each state is the lowest arrangement that was found for it, with no symmetry number or entropy of conformers, so values are for one bond. Changes of conformer and of hydrogen bonds, the moves of protons away from an intermediate's centre or within the reactants' and products' complexes, and a metal's uptake of water are all taken to be fast.", "barriers_and_rates": "The barrier is the largest rise in free energy along the path, from the separate reactants, their complex, or any intermediate that is reached before that rise's top. B3LYP-D4, with estimated thermal terms, judges which minima off the path are so reached. But where such a minimum seemed deep enough to raise the barrier, and its way in lay within about 30 kJ/mol of that top, ωB97M-V at 25 °C settles it for all methods. Every method's barrier is along the path that is lowest by ωB97M-V, which needn't be its own lowest. Rates are Eyring's, with no tunnelling or recrossing. The continuum is that of pure water at 25 °C at every temperature, which is a rough stand-in for a hot or concentrated bath, and its own entropy is counted in the energy. Bringing molecules together costs a gas's entropy here, so a barrier from the separate reactants probably grows too fast with temperature, by roughly 15 kJ/mol in 100 K, and these rates give no reliable activation energy."}, "known_errors": "These calculations missed their check against measurements, in every method. On 31 measured rates of molecules in water, ωB97M-V's barriers are 13 kJ/mol (17%) off on average, which is over a hundredfold in rate. It orders 49 of 53 clearly different pairs of molecules' rates rightly, but its differences are about as far off as the measured ones are large. Against 19 etch rates of Si, Ge and their compounds, each taken as one site's barrier, it's 27 kJ/mol (30%) off, and orders only 16 of 21 clear pairs rightly, so it doesn't predict selectivities. Its 22 activation energies are 30 kJ/mol (51%) too low on average. No molecule tested an oxidation, fluoride's attack on Si, or any bond of Si or Ge but Si–O, and nothing tested HfO₂, ZrO₂, a low-k film or any III–V compound but AlN. For Si–Si and Si–H bonds, ωB97M-V's barriers are 4 kJ/mol (5%) off on average against five etch rates of silicon, in baths with no oxidant. In our oxidations by peroxides, ωB97M-V is on average 14 kJ/mol (about 12% of the barrier) above CCSD(T) at 100 highest saddles whose O–O is over 1.7 Å, by up to 49, but on average level with it at 292 shorter ones. So a barrier with a long O–O is probably too high, and its choice between two mechanisms with unlike O–O lengths is unreliable. The products' complex is the lowest oxidised form that was found, which may lie further steps beyond the last saddle. In our own tests, three new searches in place of the one, with an earlier and less thorough way of following them up, moved 102 barriers by 4 kJ/mol (6%) on average, 13 of them by over 10, and by at most 26. Converging and vibrating the structures again in a triple-zeta basis on every atom moved 21 smaller cases' barriers by 1.2 kJ/mol (1.4%) on average, and by at most 4. The forces leave out the grid's response. Adding it, on a finer grid, moved 34 structures' free energies by 0.3 kJ/mol on average (0.4% of a typical barrier), and by at most 3.", "separate_reactants": {"about": "The zero of every level is the cluster alone at 1 mol/L, and the etchant together with its waters at 1 mol/L, each in the continuum.", "cluster": {"centre": "Si2", "centre's_charge": 0.85, "centre's_neighbours": [{"atoms": "Si2–Si3", "group": "SiH₂(F), which leaves", "length_ang": 2.351, "bond_order": 0.95, "charge": 0.91}, {"atoms": "Si2–O1", "group": "OH", "length_ang": 1.664, "bond_order": 0.76, "charge": -0.91, "hydrogen_bonds_accepted": 0, "angle_from_the_leaving_atom": 106}, {"atoms": "Si2–H6", "group": "H", "length_ang": 1.488, "bond_order": 0.9, "charge": -0.17, "angle_from_the_leaving_atom": 109}, {"atoms": "Si2–H7", "group": "H", "length_ang": 1.487, "bond_order": 0.91, "charge": -0.17, "angle_from_the_leaving_atom": 111}], "highest_filled_eV": -10.181, "lowest_empty_eV": 0.688}, "etchant_with_its_waters": {"molecules": "C₂H₄O₃ + 3 H₂O", "highest_filled_eV": -11.032}}, "mechanism": "oxidation in several steps", "lowest_path_found": [{"point": "the reactants' complex", "molecules": "C₂H₄O₃ + Si₂H₅OF + 3 H₂O", "free_energy_at_25_C_kJ_per_mol": {"ωB97M-V": 12.5, "PBE0-D3(BJ)": 11.9, "r²SCAN-D4": 10.2, "LC-ωPBE-D3(BJ)": 12.9, "ωB97M-V in C-PCM": 16.5}, "energy_without_thermal_terms_by_ωB97M-V_kJ_per_mol": -49.4, "centre": "Si2", "centre's_charge": 0.83, "centre's_neighbours": [{"atoms": "Si2–Si3", "group": "SiH₂(F), which leaves", "length_ang": 2.362, "bond_order": 0.93, "charge": 0.86}, {"atoms": "Si2–O1", "group": "OH", "length_ang": 1.661, "bond_order": 0.75, "charge": -0.9, "hydrogen_bonds_accepted": 1, "angle_from_the_leaving_atom": 113}, {"atoms": "Si2–H14", "group": "H", "length_ang": 1.483, "bond_order": 0.93, "charge": -0.16, "angle_from_the_leaving_atom": 111}, {"atoms": "Si2–H15", "group": "H", "length_ang": 1.49, "bond_order": 0.9, "charge": -0.17, "angle_from_the_leaving_atom": 108}]}, {"point": "saddle 1", "what": "Between the two ends of its descents, Si3–O5 forms and H18 moves from O5 to O11.", "unstable_mode_per_cm": "456i", "that_mode_mostly_changes": ["O5–H18", "O11–H18"], "free_energy_at_25_C_kJ_per_mol": {"ωB97M-V": 24.9, "PBE0-D3(BJ)": 19.2, "r²SCAN-D4": 15.0, "LC-ωPBE-D3(BJ)": 22.5, "ωB97M-V in C-PCM": 31.3}, "energy_without_thermal_terms_by_ωB97M-V_kJ_per_mol": -27.2, "note": "By ωB97M-V, with the thermal terms, it lies under a neighbouring minimum, and so is no barrier from that side.", "centre": "Si2", "centre's_charge": 0.81, "centre's_neighbours": [{"atoms": "Si2–Si3", "group": "SiH₂(F)(O), which leaves", "length_ang": 2.352, "bond_order": 0.93, "charge": 0.85}, {"atoms": "Si2–O1", "group": "OH", "length_ang": 1.669, "bond_order": 0.73, "charge": -0.89, "hydrogen_bonds_accepted": 1, "angle_from_the_leaving_atom": 115}, {"atoms": "Si2–H14", "group": "H", "length_ang": 1.491, "bond_order": 0.91, "charge": -0.17, "angle_from_the_leaving_atom": 108}, {"atoms": "Si2–H15", "group": "H", "length_ang": 1.487, "bond_order": 0.93, "charge": -0.16, "angle_from_the_leaving_atom": 110}], "other_changing_bonds": [{"atoms": "Si3–O5", "length_ang": 2.23, "bond_order": 0.23}, {"atoms": "O5–H18", "length_ang": 1.223, "bond_order": 0.41}, {"atoms": "O11–H18", "length_ang": 1.192, "bond_order": 0.43}], "other_imaginary_modes_counted_as_real_per_cm": ["18i"]}, {"point": "intermediate 1", "what": "an intermediate with the bond whole", "molecules": "Si₂C₂H₈O₄F⁻ + H₃O⁺ + 2 H₂O", "free_energy_at_25_C_kJ_per_mol": {"ωB97M-V": 32.4, "PBE0-D3(BJ)": 27.7, "r²SCAN-D4": 21.6, "LC-ωPBE-D3(BJ)": 32.6, "ωB97M-V in C-PCM": 43.1}, "energy_without_thermal_terms_by_ωB97M-V_kJ_per_mol": -33.1, "centre": "Si2", "centre's_charge": 0.77, "centre's_neighbours": [{"atoms": "Si2–Si3", "group": "SiH₂(F)(O), which leaves", "length_ang": 2.354, "bond_order": 0.92, "charge": 0.89}, {"atoms": "Si2–O1", "group": "OH", "length_ang": 1.688, "bond_order": 0.7, "charge": -0.88, "hydrogen_bonds_accepted": 1, "angle_from_the_leaving_atom": 115}, {"atoms": "Si2–H14", "group": "H", "length_ang": 1.492, "bond_order": 0.91, "charge": -0.17, "angle_from_the_leaving_atom": 110}, {"atoms": "Si2–H15", "group": "H", "length_ang": 1.488, "bond_order": 0.93, "charge": -0.16, "angle_from_the_leaving_atom": 111}]}, {"point": "saddle 2", "what": "Between the two ends of its descents, Si2–O5 forms, Si2–Si3 breaks and O5–O6 breaks.", "unstable_mode_per_cm": "470i", "that_mode_mostly_changes": ["O5–O6", "Si2–O5"], "free_energy_at_25_C_kJ_per_mol": {"ωB97M-V": 64.2, "PBE0-D3(BJ)": 51.6, "r²SCAN-D4": 21.8, "LC-ωPBE-D3(BJ)": 81.4, "ωB97M-V in C-PCM": 75.2}, "energy_without_thermal_terms_by_ωB97M-V_kJ_per_mol": -1.4, "centre": "Si2", "centre's_charge": 0.81, "centre's_neighbours": [{"atoms": "Si2–Si3", "group": "SiH₂(F)(O), which leaves", "length_ang": 2.438, "bond_order": 0.72, "charge": 0.99}, {"atoms": "Si2–O1", "group": "OH", "length_ang": 1.684, "bond_order": 0.71, "charge": -0.89, "hydrogen_bonds_accepted": 1, "angle_from_the_leaving_atom": 112}, {"atoms": "Si2–O5", "group": "O(O)(Si)", "length_ang": 2.407, "bond_order": 0.18, "charge": -0.55, "hydrogen_bonds_accepted": 1, "angle_from_the_leaving_atom": 44}, {"atoms": "Si2–H14", "group": "H", "length_ang": 1.489, "bond_order": 0.9, "charge": -0.17, "angle_from_the_leaving_atom": 109}, {"atoms": "Si2–H15", "group": "H", "length_ang": 1.488, "bond_order": 0.9, "charge": -0.18, "angle_from_the_leaving_atom": 114}], "other_changing_bonds": [{"atoms": "Si3–O5", "length_ang": 1.805, "bond_order": 0.51}, {"atoms": "O5–O6", "length_ang": 1.602, "bond_order": 0.74}]}, {"point": "the products' complex", "molecules": "Si₂H₅O₂F + C₂H₄O₂ + 3 H₂O", "free_energy_at_25_C_kJ_per_mol": {"ωB97M-V": -560.1, "PBE0-D3(BJ)": -536.3, "r²SCAN-D4": -547.8, "LC-ωPBE-D3(BJ)": -548.7, "ωB97M-V in C-PCM": -557.2}, "energy_without_thermal_terms_by_ωB97M-V_kJ_per_mol": -629.4, "centre": "Si2", "centre's_charge": 1.39, "centre's_neighbours": [{"atoms": "Si2–Si3", "group": "SiH₂(F)(O), which leaves", "length_ang": 3.19, "bond_order": 0, "charge": 1.45}, {"atoms": "Si2–O1", "group": "OH", "length_ang": 1.643, "bond_order": 0.78, "charge": -0.91, "hydrogen_bonds_accepted": 1}, {"atoms": "Si2–O5", "group": "O(Si)", "length_ang": 1.643, "bond_order": 0.7, "charge": -1.02, "hydrogen_bonds_accepted": 0}, {"atoms": "Si2–H14", "group": "H", "length_ang": 1.477, "bond_order": 0.88, "charge": -0.19}, {"atoms": "Si2–H15", "group": "H", "length_ang": 1.476, "bond_order": 0.89, "charge": -0.19}]}], "barrier": {"at_25_C_kJ_per_mol": {"ωB97M-V": 64.2, "PBE0-D3(BJ)": 51.6, "r²SCAN-D4": 21.8, "LC-ωPBE-D3(BJ)": 81.4, "ωB97M-V in C-PCM": 75.2}, "range_over_the_methods_kJ_per_mol": 59.6, "that_range_as_percent_of_ωB97M-V's_barrier": 93, "by_ωB97M-V_it_runs": "from the separate reactants to saddle 2", "its_parts_by_ωB97M-V_kJ_per_mol": {"energy_in_a_vacuum": 27.2, "the_continuum": -28.6, "zero_point_energy": 8.6, "thermal_enthalpy": -3.8, "minus_T_times_entropy": 60.8}, "the_same_rise_by_the_structures'_B3LYP-D4_kJ_per_mol": 49.1}, "rates": [{"celsius": 25, "barrier_by_ωB97M-V_kJ_per_mol": 64.2, "log10_of_the_rate_per_second_with_1_mol_per_L_of_etchant": {"ωB97M-V": 1.5, "PBE0-D3(BJ)": 3.7, "r²SCAN-D4": 9.0, "LC-ωPBE-D3(BJ)": -1.5, "ωB97M-V in C-PCM": -0.4}, "log10_of_the_dilute_rate_constant_from_the_separate_reactants_by_ωB97M-V_L_per_mol_s": 1.5}, {"celsius": 80, "barrier_by_ωB97M-V_kJ_per_mol": 75.5, "log10_of_the_rate_per_second_with_1_mol_per_L_of_etchant": {"ωB97M-V": 1.7, "PBE0-D3(BJ)": 3.6, "r²SCAN-D4": 8.0, "LC-ωPBE-D3(BJ)": -0.8, "ωB97M-V in C-PCM": 0.1}}], "another_path": {"mechanism": "oxidation in several steps", "points": ["the reactants' complex", {"point": "saddle 3", "what": "Between the two ends of its descents, Si2–O5 forms, H23 moves from O5 to O10 and H26 moves from O10 to O12.", "unstable_mode_per_cm": "546i", "that_mode_mostly_changes": ["O10–H26", "O12–H26"], "free_energy_at_25_C_kJ_per_mol": {"ωB97M-V": 57.4, "PBE0-D3(BJ)": 53.6, "r²SCAN-D4": 43.1, "LC-ωPBE-D3(BJ)": 56.1, "ωB97M-V in C-PCM": 69.7}, "energy_without_thermal_terms_by_ωB97M-V_kJ_per_mol": 6.2, "centre": "Si2", "centre's_charge": 0.83, "centre's_neighbours": [{"atoms": "Si2–Si3", "group": "SiH₂(F), which leaves", "length_ang": 2.365, "bond_order": 0.89, "charge": 0.83}, {"atoms": "Si2–O1", "group": "OH", "length_ang": 1.766, "bond_order": 0.55, "charge": -0.92, "hydrogen_bonds_accepted": 1, "angle_from_the_leaving_atom": 93}, {"atoms": "Si2–O5", "group": "O(O)", "length_ang": 1.995, "bond_order": 0.35, "charge": -0.52, "hydrogen_bonds_accepted": 1, "angle_from_the_leaving_atom": 76}, {"atoms": "Si2–H14", "group": "H", "length_ang": 1.488, "bond_order": 0.89, "charge": -0.2, "angle_from_the_leaving_atom": 126}, {"atoms": "Si2–H15", "group": "H", "length_ang": 1.486, "bond_order": 0.9, "charge": -0.18, "angle_from_the_leaving_atom": 116}], "other_changing_bonds": [{"atoms": "O5–H23", "length_ang": 1.581, "bond_order": 0.16}, {"atoms": "O10–H26", "length_ang": 1.227, "bond_order": 0.4}, {"atoms": "O12–H26", "length_ang": 1.193, "bond_order": 0.43}]}, {"point": "intermediate 2", "what": "an adduct", "molecules": "Si₂C₂H₈O₄F⁻ + H₃O⁺ + 2 H₂O", "free_energy_at_25_C_kJ_per_mol": {"ωB97M-V": 55.6, "PBE0-D3(BJ)": 51.9, "r²SCAN-D4": 40.6, "LC-ωPBE-D3(BJ)": 57.2, "ωB97M-V in C-PCM": 64.8}, "energy_without_thermal_terms_by_ωB97M-V_kJ_per_mol": -2.4, "centre": "Si2", "centre's_charge": 0.86, "centre's_neighbours": [{"atoms": "Si2–Si3", "group": "SiH₂(F), which leaves", "length_ang": 2.357, "bond_order": 0.88, "charge": 0.81}, {"atoms": "Si2–O1", "group": "OH", "length_ang": 1.819, "bond_order": 0.48, "charge": -0.9, "hydrogen_bonds_accepted": 1, "angle_from_the_leaving_atom": 86}, {"atoms": "Si2–O5", "group": "O(O)", "length_ang": 1.867, "bond_order": 0.45, "charge": -0.56, "hydrogen_bonds_accepted": 0, "angle_from_the_leaving_atom": 86}, {"atoms": "Si2–H14", "group": "H", "length_ang": 1.486, "bond_order": 0.89, "charge": -0.2, "angle_from_the_leaving_atom": 124}, {"atoms": "Si2–H15", "group": "H", "length_ang": 1.49, "bond_order": 0.9, "charge": -0.19, "angle_from_the_leaving_atom": 120}]}, {"point": "saddle 4", "what": "Between the two ends of its descents, Si3–O5 forms, Si2–Si3 breaks and O5–O6 breaks.", "unstable_mode_per_cm": "382i", "that_mode_mostly_changes": ["O5–O6", "Si3–O5"], "free_energy_at_25_C_kJ_per_mol": {"ωB97M-V": 72.6, "PBE0-D3(BJ)": 61.4, "r²SCAN-D4": 30.1, "LC-ωPBE-D3(BJ)": 90.3, "ωB97M-V in C-PCM": 81.0}, "energy_without_thermal_terms_by_ωB97M-V_kJ_per_mol": 8.5, "centre": "Si2", "centre's_charge": 0.99, "centre's_neighbours": [{"atoms": "Si2–Si3", "group": "SiH₂(F), which leaves", "length_ang": 2.382, "bond_order": 0.78, "charge": 0.8}, {"atoms": "Si2–O1", "group": "OH", "length_ang": 1.716, "bond_order": 0.63, "charge": -0.85, "hydrogen_bonds_accepted": 1, "angle_from_the_leaving_atom": 130}, {"atoms": "Si2–O5", "group": "O(O)", "length_ang": 1.773, "bond_order": 0.5, "charge": -0.55, "hydrogen_bonds_accepted": 1, "angle_from_the_leaving_atom": 79}, {"atoms": "Si2–H14", "group": "H", "length_ang": 1.551, "bond_order": 0.73, "charge": -0.26, "angle_from_the_leaving_atom": 80}, {"atoms": "Si2–H15", "group": "H", "length_ang": 1.487, "bond_order": 0.87, "charge": -0.21, "angle_from_the_leaving_atom": 117}], "other_changing_bonds": [{"atoms": "Si3–O5", "length_ang": 2.692, "bond_order": 0.12}, {"atoms": "O5–O6", "length_ang": 1.577, "bond_order": 0.8}]}, "the products' complex"], "barrier_at_25_C_kJ_per_mol": {"ωB97M-V": 72.6, "PBE0-D3(BJ)": 61.4, "r²SCAN-D4": 43.1, "LC-ωPBE-D3(BJ)": 90.3, "ωB97M-V in C-PCM": 81.0}}, "net_reaction": {"about": "That bond's reaction with the neutral reagent, between separate molecules in the continuum with no explicit water, each at 1 mol/L but for water, which is pure. The path's own products may differ from these, as by taking up water. Against eight measured equilibria, ωB97M-V's net reactions are 28 kJ/mol (109%) too favourable for the four in which HF replaces a borate's OH, and 6 (47%) off on average for the rest.", "smiles": "CC(=O)OO + O[SiH2][SiH2]F >> CC(=O)O + O[SiH2]O[SiH2]F", "free_energy_at_25_C_kJ_per_mol": {"ωB97M-V": -574.0, "PBE0-D3(BJ)": -545.5, "r²SCAN-D4": -554.7, "LC-ωPBE-D3(BJ)": -562.4, "CCSD(T)": -582.0, "ωB97M-V in C-PCM": -574.2}, "energy_without_thermal_terms_by_ωB97M-V_kJ_per_mol": -584.2}, "starts_in_the_search": 6598, "series": ["SiH₂(OH) bound to a substituted Si, in which what changes is the group that leaves", "SiH₂(OH)–SiH₂F with each etchant"], "structures_ang": {"the separate cluster": ["O 1.495 1.195 0.272", "Si 0.272 0.236 0.867", "Si -0.855 -0.619 -1.010", "F 0.168 -1.579 -1.859", "H 2.091 1.636 0.898", "H -0.682 1.024 1.694", "H 0.817 -0.864 1.706", "H -2.007 -1.469 -0.621", "H -1.299 0.441 -1.947"], "the reactants' complex": ["O 0.151 -1.681 -1.294", "Si -0.916 -2.027 -0.069", "Si -0.094 -1.442 2.067", "F -0.019 -2.866 2.911", "O 0.260 2.566 -1.235", "O -0.972 2.570 -0.509", "C -1.017 1.658 0.481", "C -2.311 1.731 1.226", "O -0.108 0.878 0.703", "O 2.637 0.912 0.075", "O 2.747 -1.654 -0.810", "O -0.063 0.548 -2.839", "H 1.136 -1.741 -1.109", "H -2.164 -1.286 -0.376", "H -1.233 -3.483 -0.067", "H 1.297 -0.943 2.098", "H -1.002 -0.608 2.884", "H 0.128 1.794 -1.888", "H -2.088 1.827 2.299", "H -2.846 0.780 1.075", "H -2.934 2.566 0.886", "H 1.669 1.031 0.178", "H 3.009 -2.218 -0.067", "H 2.798 -0.725 -0.465", "H 2.894 1.551 -0.607", "H -0.024 -0.279 -2.293", "H -0.937 0.539 -3.258"], "saddle 1": ["O -1.963 1.198 0.103", "Si -2.971 -0.122 0.259", "Si -1.897 -2.214 0.201", "F -3.294 -3.134 0.483", "O -0.032 -1.057 -0.194", "O 1.022 -1.127 0.761", "C 1.133 -0.026 1.526", "C 2.295 -0.137 2.463", "O 0.394 0.938 1.434", "O -1.005 1.998 -2.338", "O 0.875 0.158 -2.073", "O 3.071 1.350 -1.129", "H -1.077 1.090 0.533", "H -3.739 -0.021 1.534", "H -3.952 -0.011 -0.853", "H -1.527 -2.780 -1.115", "H -1.097 -2.659 1.361", "H 0.430 -0.459 -1.156", "H 3.093 0.523 2.085", "H 2.675 -1.164 2.527", "H 1.989 0.227 3.454", "H -1.468 1.765 -1.496", "H -1.645 1.816 -3.043", "H 1.701 0.613 -1.739", "H 0.201 0.881 -2.261", "H 3.837 0.754 -1.126", "H 2.952 1.599 -0.198"], "intermediate 1": ["O -1.754 1.312 0.788", "Si -2.761 -0.041 0.865", "Si -1.710 -2.101 0.429", "F -3.215 -2.928 0.704", "O -0.010 -1.267 -0.062", "O 0.484 -0.478 1.035", "C 1.825 -0.406 1.098", "C 2.258 0.438 2.258", "O 2.565 -0.949 0.298", "O -1.087 2.296 -1.665", "O 0.217 0.156 -2.169", "O 2.770 0.545 -2.134", "H -0.846 1.153 1.102", "H -3.421 -0.066 2.202", "H -3.827 0.247 -0.131", "H -1.570 -2.611 -0.962", "H -1.002 -2.793 1.535", "H 0.094 -0.417 -1.319", "H 1.414 0.729 2.897", "H 2.748 1.340 1.858", "H 3.002 -0.124 2.841", "H -1.436 2.043 -0.774", "H -1.867 2.411 -2.230", "H 1.216 0.355 -2.233", "H -0.295 1.037 -2.022", "H 3.251 0.121 -2.862", "H 2.958 -0.002 -1.345"], "saddle 2": ["O -2.026 0.591 0.346", "Si -2.240 -1.075 0.233", "Si -0.704 -2.300 1.676", "F -1.951 -3.323 2.274", "O 0.133 -1.084 0.637", "O 1.617 -0.611 1.012", "C 1.699 0.698 0.988", "C 3.040 1.208 1.443", "O 0.784 1.447 0.632", "O 0.349 1.431 -2.042", "O 0.697 -1.081 -2.072", "O -2.160 1.799 -2.100", "H -1.087 0.841 0.486", "H -3.637 -1.298 0.696", "H -2.197 -1.480 -1.198", "H 0.201 -3.430 1.336", "H -0.397 -1.639 2.972", "H 0.536 -1.252 -1.113", "H 3.438 1.878 0.667", "H 3.748 0.395 1.645", "H 2.883 1.800 2.358", "H -2.312 1.459 -1.184", "H 0.545 1.598 -1.083", "H 1.622 -1.327 -2.231", "H 0.502 0.406 -2.146", "H -2.414 2.735 -2.083", "H -0.670 1.615 -2.147"], "the products' complex": ["O -2.175 0.193 -0.949", "Si -2.204 -0.612 0.484", "Si 0.390 -2.467 0.406", "F -0.281 -3.949 0.363", "O -0.795 -1.414 0.748", "O 1.812 0.229 0.358", "C 1.363 0.955 1.363", "C 1.769 0.452 2.717", "O 0.646 1.945 1.212", "O -0.854 2.513 -0.964", "O 1.192 0.965 -2.050", "O -0.657 -0.805 -3.092", "H -0.307 2.424 -0.143", "H -2.376 0.333 1.606", "H -3.297 -1.599 0.395", "H 0.956 -2.256 -0.935", "H 1.371 -2.506 1.500", "H 0.645 0.253 -2.463", "H 2.742 -0.055 2.681", "H 1.013 -0.281 3.044", "H 1.782 1.278 3.439", "H -1.742 1.093 -0.975", "H -1.303 3.369 -0.910", "H 1.520 0.565 -0.565", "H 0.553 1.695 -1.925", "H -1.292 -0.568 -2.380", "H -0.473 -1.748 -2.961"], "saddle 3": ["O -1.474 -0.629 2.412", "Si -0.352 0.061 1.236", "Si 0.792 -1.984 0.918", "F 0.078 -3.220 1.742", "O 0.948 0.445 -0.228", "O 1.139 1.855 -0.460", "C 2.332 2.311 -0.033", "C 2.465 3.783 -0.303", "O 3.176 1.610 0.490", "O -0.292 -0.327 -2.378", "O -2.848 -2.192 0.646", "O -2.219 -1.685 -1.837", "H -2.079 0.008 2.824", "H -1.389 0.639 0.339", "H 0.336 1.067 2.086", "H 0.876 -2.471 -0.482", "H 2.173 -1.923 1.468", "H -3.007 -1.254 -2.208", "H 3.315 3.934 -0.985", "H 2.695 4.289 0.646", "H 1.555 4.208 -0.744", "H 0.322 -0.861 -2.909", "H 0.227 -0.014 -1.558", "H -2.675 -3.121 0.865", "H -2.423 -1.665 1.374", "H -1.260 -1.014 -2.068", "H -2.411 -1.850 -0.852"], "intermediate 2": ["O -1.090 -0.366 2.497", "Si 0.337 0.158 1.496", "Si 0.910 -2.125 1.391", "F 2.246 -2.560 0.527", "O 1.787 0.425 0.352", "O 1.932 1.833 0.017", "C 1.580 2.121 -1.238", "C 1.788 3.575 -1.548", "O 1.153 1.299 -2.035", "O 0.055 -1.201 -1.811", "O -2.961 -1.513 1.110", "O -2.405 -1.068 -1.253", "H -0.909 -0.654 3.405", "H -0.585 0.824 0.540", "H 0.921 1.029 2.554", "H 1.177 -2.648 2.763", "H -0.191 -2.948 0.827", "H -2.717 -0.169 -1.458", "H 2.539 3.652 -2.350", "H 2.124 4.141 -0.671", "H 0.842 3.989 -1.927", "H 0.508 -0.323 -1.786", "H 0.157 -1.518 -2.722", "H -2.944 -2.469 1.276", "H -2.254 -1.110 1.715", "H -1.382 -1.103 -1.463", "H -2.619 -1.269 -0.208"], "saddle 4": ["O -2.302 0.132 -0.175", "Si -1.677 0.665 1.331", "Si -0.766 -0.577 3.149", "F 0.845 -0.820 3.408", "O 0.001 0.475 0.792", "O 0.321 1.098 -0.621", "C 1.610 1.322 -0.827", "C 2.578 1.187 0.305", "O 1.926 1.630 -1.978", "O 0.058 0.335 -3.631", "O -1.063 -1.251 -1.943", "O 0.750 -1.999 -0.273", "H -3.261 -0.014 -0.182", "H -2.974 0.309 2.104", "H -1.706 2.145 1.467", "H -1.348 -1.948 3.110", "H -1.254 0.094 4.387", "H 0.580 -1.214 0.296", "H 3.570 1.517 -0.025", "H 2.621 0.134 0.622", "H 2.238 1.774 1.169", "H 0.739 0.857 -3.145", "H 0.538 -0.133 -4.332", "H -0.611 -0.629 -2.626", "H -1.593 -0.667 -1.285", "H -0.323 -1.655 -1.364", "H 0.504 -2.768 0.266"]}, "run_times": ["search by a learned potential (OrbMol-v2) plus a model of solvation (27 atoms): 673 s on 32 vCPUs (AMD EPYC).", "convergence of saddles, with the descents to their ends, by B3LYP-D4 in C-PCM water, in PySCF, 5 runs (27 atoms): 602 to 2,005 s each on 8 vCPUs (AMD EPYC, Intel Xeon).", "relaxation of the lowest candidates by B3LYP-D4 in C-PCM water, in PySCF, 6 runs (27 atoms): 50 to 466 s each on 8 vCPUs (AMD EPYC, Intel Xeon).", "vibrations by B3LYP-D4 in C-PCM water, in PySCF, 10 runs (18 to 27 atoms): 214 to 1,138 s each on 16 vCPUs (AMD EPYC, Intel Xeon).", "def2-TZVPD single points in PySCF, in four functionals in SMD water, and in ωB97M-V also in C-PCM and a vacuum, 14 runs (8 to 27 atoms): 44 to 1,451 s each on 4 vCPUs (AMD EPYC, Intel Xeon).", "search by a learned potential (OrbMol-v2) plus a model of solvation, 4 runs (8 to 10 atoms): 22 to 279 s each on 4 vCPUs (AMD EPYC).", "relaxation of the lowest candidates by B3LYP-D4 in C-PCM water, in PySCF, 5 runs (8 to 18 atoms): 30 to 246 s each on 4 vCPUs (AMD EPYC).", "vibrations by B3LYP-D4 in C-PCM water, in PySCF, 4 runs (8 to 10 atoms): 50 to 125 s each on 4 vCPUs (AMD EPYC).", "search by a learned potential (OrbMol-v2) plus a model of solvation (18 atoms): 634 s on 16 vCPUs (AMD EPYC)."]}